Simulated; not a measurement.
{"formula": "Sr2YBiCu2O7", "space_group": "Ima2", "property": "orbital make-up of the electronic states", "method": {"name": "r²SCAN+U (U = 3 eV on Cu), with Löwdin's projections of the states", "program": "our DFT code", "known_error": "In our tests on eleven compounds of Cr to Ni, VASP's U, which acts on other orbitals than our DFT code's, gave the d states 1 to 9 points more of the valence edge, in one made the lowest empty state another band's, and moved the d states' centre up by up to 0.4 eV and the anion's p down by up to 0.6 in the five where those were compared, while another choice of orbitals often changes a share by 10 to 60% of itself."}, "notes": ["Our DFT code projects the states on free atoms' orbitals, made orthogonal by Löwdin's method, and our own script averages over energy, so counts and shares are approximate.", "A shell's centre is the mean energy of the middle 80% of its filled states, over all its element's atoms, and its marks are the means around their 10% and 90% points. Its count includes its share of the bonds, so a formally empty shell has one too.", "What a shell has below the lowest energy that is counted, as in the 2s bands of N, O and F, is left out, so its count can be short.", "Energies are from the valence-band top, and states are counted down to −12 eV, or −17 for Bi 6s. A shell may have gaps between its marks, so its centre is a mean and needn't be a level. Weight in a distant band can pull a mark far out, and the centre too.", "The U lowers the filled states of the shell that it acts on and raises the empty ones, so these figures depend on its size.", "The shares of the highest filled and the lowest empty state are means over any states that are degenerate with them. Those within 0.3 eV can differ, since a flatter band nearby can outweigh that state.", "The rest of the states lies in shells that aren't named, such as most elements' outer s, or in no orbital, as between the atoms. Most metals' empty p shells aren't projected on, so their neighbours' counts and shares take in part of that weight.", "The empty d shell of Sr is projected on for the shares, and not for the counts.", "The d shells of Sr and Y are wide enough to take in part of the neighbours' states, so their weight in the filled states can be too high.", "These states are calculated without spin–orbit coupling, which would split Bi 6p.", "The remaining notes are on the crystal's structure and ground state.", "In our tests on ten oxides and oxychlorides of divalent Cu, the gap in r²SCAN with a U missed measured ones by 0.4 eV on average, and was from 1.0 too narrow to 0.4 too wide.", "r²SCAN+U can choose the wrong magnetic order, or give one to a crystal that really has none.", "Where Cu is beyond divalent, the gap and the moments can be false: r²SCAN with a U gave both to LaCuO₃, whose films are paramagnetic metals (Wang et al., arXiv:2504.07369, 2025)."], "caution": "The crystal's structure or ground state is in some doubt; see the notes after the results.", "structure": {"cell": {"a": 24.895, "b": 5.394, "c": 5.364}, "sites": [["Sr", "8c", 0.1385, 0.0069, 0], ["Y", "4a", 0, 0, 0.0052], ["Bi", "4b", 0.25, 0.0099, 0.5228], ["Cu", "8c", 0.0674, 0.5004, 0.0047], ["O", "4b", 0.25, 0.102, 0.9205], ["O", "8c", 0.0585, 0.7505, 0.2544], ["O", "8c", 0.0579, 0.2505, 0.2555], ["O", "8c", 0.1595, 0.4897, 1.0111]], "relaxed_in": "r²SCAN+U (U = 3 eV on Cu)", "starting_structure": "a calculated one from the Materials Project"}, "values": {"filled_shells": {"Y 4d": {"electrons_per_atom": 1.2, "centre_eV": -3.65, "lower_mark_eV": -5.9, "upper_mark_eV": -1.7}, "Bi 6s": {"electrons_per_atom": 1.6, "centre_eV": -9.2, "lower_mark_eV": -10.6, "upper_mark_eV": -1.9}, "Bi 6p": {"electrons_per_atom": 1.5, "centre_eV": -4.02, "lower_mark_eV": -5.3, "upper_mark_eV": -1.4}, "Cu 3d": {"electrons_per_atom": 9.2, "centre_eV": -3.88, "lower_mark_eV": -5.9, "upper_mark_eV": -1.6}, "O 2p": {"electrons_per_atom": 5.2, "centre_eV": -2.86, "lower_mark_eV": -5.6, "upper_mark_eV": -1.1}}, "shares_within_0.3_eV_of_the_valence_band_top_percent": {"O 2p": 70, "Cu 3d": 15, "Bi 6s": 5, "Bi 6p": 4, "Sr 4d": 1, "Y 4d": 1, "the rest": 3}, "shares_within_0.3_eV_of_the_conduction_band_bottom_percent": {"Cu 3d": 62, "O 2p": 19, "Bi 6p": 4, "Sr 4d": 1, "Y 4d": 1, "the rest": 14}, "shares_of_the_highest_filled_state_percent": {"O 2p": 71, "Cu 3d": 14, "Bi 6s": 8, "Bi 6p": 3, "Sr 4d": 1, "the rest": 3}, "shares_of_the_lowest_empty_state_percent": {"Cu 3d": 70, "O 2p": 14, "Y 4d": 1, "the rest": 16}}, "ground_state": {"method": "r²SCAN+U", "program": "our DFT code", "energy_above_hull_meV_per_atom": 29, "magnetic_order": "antiferromagnetic"}, "notes_on_the_results": {"notes": ["The remaining notes are on the crystal's structure and ground state.", "The electrons with a U may settle in several states, and this is the lowest that a search found in this cell."]}, "run_times": {"this_property": ["Our DFT code, r²SCAN+U single point with density of states, 2 runs (26 atoms, 5×5×5 k-mesh, 11×11×11 k-mesh for the density of states, spin-polarised): 7.9 to 15 min each on 16 vCPUs.", "Of these, the runs added for the analysis of the shells (methods run: r²SCAN+U) used 2.1 vCPU-hours.", "Of these, the runs added for the analysis of the band edges (methods run: r²SCAN+U) used 4.1 vCPU-hours.", "A calculation may also rest on runs that weren't added for it."]}}